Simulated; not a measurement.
{"formula": "NaEu(C2O4)(SO3)·3H2O", "space_group": "P-1", "property": "infrared spectrum", "method": {"name": "PBEsol+U (U = 8.8 eV on Eu), from the harmonic vibrations at Γ and the Born charges", "program": "dft", "known_error": "In our tests of r²SCAN on 200 measured infrared and Raman lines of 41 crystals, half of the frequencies were within 1.6% and nine in ten within 7%, soft ones worst, but no intensity was compared with a measurement; none of those tests was on a magnet or was in PBEsol+U."}, "notes": ["By symmetry, the optical modes are 63Ag, seen in Raman spectra alone; and 60Au, seen in infrared spectra alone.", "Only a few kinds of bond are examined in naming a mode's motion, so it may also stretch others.", "The lines are at their harmonic, transverse frequencies. Stability away from Γ wasn't calculated. Intensities are areas, averaged over directions and for a mole of the formula as it's written. A relative one has the largest as 100, and is null where symmetry forbids the line. Only the main shares of the kinetic energy are given.", "Harmonic stretches of bonds to H lie several per cent above the real ones.", "The remaining notes are on the crystal's structure and ground state.", "r²SCAN puts Eu's filled 4f levels too high, which narrows the gap of a compound of divalent Eu or closes it, and its volume can be 5% too small. It also binds trivalent Eu too weakly, by about 0.6 eV for each Eu atom beyond its usual error, in our test against measurement.", "Beside the open 4f shell of trivalent Ce, Eu or Yb, the gap in r²SCAN+rVV10 usually opens at the 4f levels, and was 4 to 8 times too narrow in our tests on five oxides.", "r²SCAN+rVV10 can choose the wrong magnetic order, or give one to a crystal that really has none."], "caution": "Some of these results are doubtful; see the notes after them.", "values": {"infrared_active_lines": 60, "strongest_line_cm-1": 3067, "its_intensity_km_per_mol": 2268, "total_intensity_km_per_mol": 17294, "highest_polar_longitudinal_frequency_cm-1": 3544, "lines": [{"frequency_cm-1": 62, "symmetry": "Au", "relative_intensity": 0, "raman_active": false, "kinetic_energy": "O 47%, Na 37%"}, {"frequency_cm-1": 65, "symmetry": "Ag", "relative_intensity": null, "raman_active": true, "kinetic_energy": "Eu 55%, O 34%"}, {"frequency_cm-1": 92, "symmetry": "Ag", "relative_intensity": null, "raman_active": true, "kinetic_energy": "O 47%, Eu 30%, S 19%"}, {"frequency_cm-1": 98, "symmetry": "Au", "relative_intensity": 0, "raman_active": false, "kinetic_energy": "O 51%, Na 27%"}, {"frequency_cm-1": 107, "symmetry": "Au", "relative_intensity": 0, "raman_active": false, "kinetic_energy": "O 58%, Na 20%"}, {"frequency_cm-1": 112, "symmetry": "Ag", "relative_intensity": null, "raman_active": true, "kinetic_energy": "O 44%, Eu 36%"}, {"frequency_cm-1": 113, "symmetry": "Ag", "relative_intensity": null, "raman_active": true, "kinetic_energy": "O 63%, Eu 15%", "motion": "shifts H₂O groups"}, {"frequency_cm-1": 118, "symmetry": "Au", "relative_intensity": 0, "raman_active": false, "kinetic_energy": "O 73%, C 18%", "motion": "shifts C₂O₄ groups"}, {"frequency_cm-1": 121, "symmetry": "Au", "relative_intensity": 1, "raman_active": false, "kinetic_energy": "O 61%, S 15%"}, {"frequency_cm-1": 124, "symmetry": "Ag", "relative_intensity": null, "raman_active": true, "kinetic_energy": "O 77%"}, {"frequency_cm-1": 127, "symmetry": "Ag", "relative_intensity": null, "raman_active": true, "kinetic_energy": "O 78%"}, {"frequency_cm-1": 129, "symmetry": "Ag", "relative_intensity": null, "raman_active": true, "kinetic_energy": "O 77%"}, {"frequency_cm-1": 131, "symmetry": "Au", "relative_intensity": 0, "raman_active": false, "kinetic_energy": "O 74%"}, {"frequency_cm-1": 133, "symmetry": "Au", "relative_intensity": 0, "raman_active": false, "kinetic_energy": "O 69%"}, {"frequency_cm-1": 142, "symmetry": "Ag", "relative_intensity": null, "raman_active": true, "kinetic_energy": "O 37%, Eu 35%, Na 22%"}, {"frequency_cm-1": 144, "symmetry": "Au", "relative_intensity": 0, "raman_active": false, "kinetic_energy": "O 62%"}, {"frequency_cm-1": 146, "symmetry": "Ag", "relative_intensity": null, "raman_active": true, "kinetic_energy": "O 63%, Eu 17%"}, {"frequency_cm-1": 150, "symmetry": "Au", "relative_intensity": 3, "raman_active": false, "kinetic_energy": "O 65%, Eu 19%"}, {"frequency_cm-1": 154, "symmetry": "Ag", "relative_intensity": null, "raman_active": true, "kinetic_energy": "O 60%, Na 18%"}, {"frequency_cm-1": 160, "symmetry": "Au", "relative_intensity": 0, "raman_active": false, "kinetic_energy": "O 75%"}, {"frequency_cm-1": 161, "symmetry": "Ag", "relative_intensity": null, "raman_active": true, "kinetic_energy": "O 44%, Na 27%, Eu 20%"}, {"frequency_cm-1": 162, "symmetry": "Ag", "relative_intensity": null, "raman_active": true, "kinetic_energy": "O 76%", "motion": "shifts H₂O groups"}, {"frequency_cm-1": 165, "symmetry": "Au", "relative_intensity": 4, "raman_active": false, "kinetic_energy": "O 54%, Eu 21%"}, {"frequency_cm-1": 173, "symmetry": "Ag", "relative_intensity": null, "raman_active": true, "kinetic_energy": "O 76%"}, {"frequency_cm-1": 174, "symmetry": "Au", "relative_intensity": 1, "raman_active": false, "kinetic_energy": "O 82%"}, {"frequency_cm-1": 181, "symmetry": "Ag", "relative_intensity": null, "raman_active": true, "kinetic_energy": "O 60%, Na 24%"}, {"frequency_cm-1": 185, "symmetry": "Au", "relative_intensity": 5, "raman_active": false, "kinetic_energy": "O 69%"}, {"frequency_cm-1": 187, "symmetry": "Ag", "relative_intensity": null, "raman_active": true, "kinetic_energy": "O 86%"}, {"frequency_cm-1": 194, "symmetry": "Ag", "relative_intensity": null, "raman_active": true, "kinetic_energy": "O 80%"}, {"frequency_cm-1": 195, "symmetry": "Au", "relative_intensity": 4, "raman_active": false, "kinetic_energy": "O 68%"}, {"frequency_cm-1": 198, "symmetry": "Au", "relative_intensity": 2, "raman_active": false, "kinetic_energy": "O 78%"}, {"frequency_cm-1": 200, "symmetry": "Ag", "relative_intensity": null, "raman_active": true, "kinetic_energy": "O 77%"}, {"frequency_cm-1": 201, "symmetry": "Au", "relative_intensity": 6, "raman_active": false, "kinetic_energy": "O 72%"}, {"frequency_cm-1": 205, "symmetry": "Au", "relative_intensity": 1, "raman_active": false, "kinetic_energy": "O 85%"}, {"frequency_cm-1": 211, "symmetry": "Ag", "relative_intensity": null, "raman_active": true, "kinetic_energy": "O 82%"}, {"frequency_cm-1": 218, "symmetry": "Ag", "relative_intensity": null, "raman_active": true, "kinetic_energy": "O 60%, S 21%"}, {"frequency_cm-1": 221, "symmetry": "Au", "relative_intensity": 7, "raman_active": false, "kinetic_energy": "O 62%, Eu 17%", "motion": "stretches Eu–O"}, {"frequency_cm-1": 224, "symmetry": "Au", "relative_intensity": 1, "raman_active": false, "kinetic_energy": "O 62%, Na 17%"}, {"frequency_cm-1": 229, "symmetry": "Ag", "relative_intensity": null, "raman_active": true, "kinetic_energy": "O 74%, Na 16%"}, {"frequency_cm-1": 235, "symmetry": "Au", "relative_intensity": 4, "raman_active": false, "kinetic_energy": "O 82%"}, {"frequency_cm-1": 238, "symmetry": "Au", "relative_intensity": 2, "raman_active": false, "kinetic_energy": "O 65%, Na 24%"}, {"frequency_cm-1": 241, "symmetry": "Ag", "relative_intensity": null, "raman_active": true, "kinetic_energy": "O 81%", "motion": "stretches Eu–O"}, {"frequency_cm-1": 246, "symmetry": "Ag", "relative_intensity": null, "raman_active": true, "kinetic_energy": "O 62%, Na 28%"}, {"frequency_cm-1": 251, "symmetry": "Au", "relative_intensity": 2, "raman_active": false, "kinetic_energy": "O 83%", "motion": "stretches Eu–O"}, {"frequency_cm-1": 251, "symmetry": "Ag", "relative_intensity": null, "raman_active": true, "kinetic_energy": "O 76%"}, {"frequency_cm-1": 253, "symmetry": "Au", "relative_intensity": 1, "raman_active": false, "kinetic_energy": "O 77%"}, {"frequency_cm-1": 255, "symmetry": "Ag", "relative_intensity": null, "raman_active": true, "kinetic_energy": "O 83%"}, {"frequency_cm-1": 268, "symmetry": "Au", "relative_intensity": 8, "raman_active": false, "kinetic_energy": "O 78%"}, {"frequency_cm-1": 274, "symmetry": "Ag", "relative_intensity": null, "raman_active": true, "kinetic_energy": "O 69%, Na 26%"}, {"frequency_cm-1": 284, "symmetry": "Au", "relative_intensity": 3, "raman_active": false, "kinetic_energy": "Na 49%, O 45%"}, {"frequency_cm-1": 284, "symmetry": "Ag", "relative_intensity": null, "raman_active": true, "kinetic_energy": "O 83%", "motion": "turns C₂O₄ groups"}, {"frequency_cm-1": 318, "symmetry": "Au", "relative_intensity": 0, "raman_active": false, "kinetic_energy": "O 87%", "motion": "shifts H₂O groups"}, {"frequency_cm-1": 320, "symmetry": "Ag", "relative_intensity": null, "raman_active": true, "kinetic_energy": "O 88%", "motion": "shifts H₂O groups"}, {"frequency_cm-1": 402, "symmetry": "Au", "relative_intensity": 2, "raman_active": false, "kinetic_energy": "O 95%", "motion": "bends C₂O₄ groups"}, {"frequency_cm-1": 414, "symmetry": "Au", "relative_intensity": 0, "raman_active": false, "kinetic_energy": "O 92%", "motion": "bends C₂O₄ groups"}, {"frequency_cm-1": 421, "symmetry": "Au", "relative_intensity": 2, "raman_active": false, "kinetic_energy": "O 81%", "motion": "bends SO₃ groups"}, {"frequency_cm-1": 435, "symmetry": "Ag", "relative_intensity": null, "raman_active": true, "kinetic_energy": "O 82%", "motion": "bends SO₃ groups"}, {"frequency_cm-1": 458, "symmetry": "Au", "relative_intensity": 3, "raman_active": false, "kinetic_energy": "C 66%, O 30%", "motion": "bends C₂O₄ groups"}, {"frequency_cm-1": 466, "symmetry": "Au", "relative_intensity": 5, "raman_active": false, "kinetic_energy": "C 65%, O 31%", "motion": "bends C₂O₄ groups"}, {"frequency_cm-1": 499, "symmetry": "Ag", "relative_intensity": null, "raman_active": true, "kinetic_energy": "O 78%"}, {"frequency_cm-1": 505, "symmetry": "Ag", "relative_intensity": null, "raman_active": true, "kinetic_energy": "O 89%", "motion": "bends C₂O₄ groups"}, {"frequency_cm-1": 511, "symmetry": "Au", "relative_intensity": 2, "raman_active": false, "kinetic_energy": "O 71%", "motion": "bends SO₃ groups"}, {"frequency_cm-1": 519, "symmetry": "Ag", "relative_intensity": null, "raman_active": true, "kinetic_energy": "O 86%", "motion": "bends C₂O₄ groups"}, {"frequency_cm-1": 541, "symmetry": "Au", "relative_intensity": 20, "raman_active": false, "kinetic_energy": "H 73%, O 22%", "motion": "turns H₂O groups"}, {"frequency_cm-1": 551, "symmetry": "Ag", "relative_intensity": null, "raman_active": true, "kinetic_energy": "H 74%, O 23%", "motion": "turns H₂O groups"}, {"frequency_cm-1": 576, "symmetry": "Ag", "relative_intensity": null, "raman_active": true, "kinetic_energy": "H 82%, O 15%", "motion": "turns H₂O groups"}, {"frequency_cm-1": 576, "symmetry": "Au", "relative_intensity": 9, "raman_active": false, "kinetic_energy": "H 91%", "motion": "turns H₂O groups"}, {"frequency_cm-1": 587, "symmetry": "Ag", "relative_intensity": null, "raman_active": true, "kinetic_energy": "O 75%, C 16%", "motion": "bends C₂O₄ groups"}, {"frequency_cm-1": 600, "symmetry": "Ag", "relative_intensity": null, "raman_active": true, "kinetic_energy": "O 78%, C 15%", "motion": "bends C₂O₄ groups"}, {"frequency_cm-1": 603, "symmetry": "Au", "relative_intensity": 9, "raman_active": false, "kinetic_energy": "O 56%, S 30%", "motion": "bends SO₃ groups"}, {"frequency_cm-1": 610, "symmetry": "Ag", "relative_intensity": null, "raman_active": true, "kinetic_energy": "O 62%, S 26%", "motion": "bends SO₃ groups"}, {"frequency_cm-1": 627, "symmetry": "Ag", "relative_intensity": null, "raman_active": true, "kinetic_energy": "H 87%", "motion": "turns H₂O groups"}, {"frequency_cm-1": 628, "symmetry": "Au", "relative_intensity": 14, "raman_active": false, "kinetic_energy": "H 82%", "motion": "turns H₂O groups"}, {"frequency_cm-1": 642, "symmetry": "Au", "relative_intensity": 20, "raman_active": false, "kinetic_energy": "H 86%", "motion": "turns H₂O groups"}, {"frequency_cm-1": 666, "symmetry": "Ag", "relative_intensity": null, "raman_active": true, "kinetic_energy": "H 93%", "motion": "turns H₂O groups"}, {"frequency_cm-1": 670, "symmetry": "Ag", "relative_intensity": null, "raman_active": true, "kinetic_energy": "H 92%", "motion": "turns H₂O groups"}, {"frequency_cm-1": 713, "symmetry": "Au", "relative_intensity": 0, "raman_active": false, "kinetic_energy": "H 89%", "motion": "turns H₂O groups"}, {"frequency_cm-1": 753, "symmetry": "Au", "relative_intensity": 3, "raman_active": false, "kinetic_energy": "H 78%, O 17%", "motion": "turns H₂O groups"}, {"frequency_cm-1": 756, "symmetry": "Au", "relative_intensity": 1, "raman_active": false, "kinetic_energy": "O 66%, C 24%", "motion": "bends C₂O₄ groups"}, {"frequency_cm-1": 773, "symmetry": "Ag", "relative_intensity": null, "raman_active": true, "kinetic_energy": "H 95%", "motion": "turns H₂O groups"}, {"frequency_cm-1": 796, "symmetry": "Au", "relative_intensity": 2, "raman_active": false, "kinetic_energy": "O 47%, H 38%", "motion": "bends C₂O₄ groups"}, {"frequency_cm-1": 796, "symmetry": "Ag", "relative_intensity": null, "raman_active": true, "kinetic_energy": "H 86%", "motion": "turns H₂O groups"}, {"frequency_cm-1": 808, "symmetry": "Au", "relative_intensity": 11, "raman_active": false, "kinetic_energy": "H 78%, O 16%", "motion": "turns H₂O groups"}, {"frequency_cm-1": 822, "symmetry": "Ag", "relative_intensity": null, "raman_active": true, "kinetic_energy": "C 88%", "motion": "bends C₂O₄ groups"}, {"frequency_cm-1": 829, "symmetry": "Ag", "relative_intensity": null, "raman_active": true, "kinetic_energy": "C 80%", "motion": "bends C₂O₄ groups"}, {"frequency_cm-1": 846, "symmetry": "Au", "relative_intensity": 32, "raman_active": false, "kinetic_energy": "O 60%, S 33%", "motion": "stretches S–O antisymmetrically"}, {"frequency_cm-1": 854, "symmetry": "Ag", "relative_intensity": null, "raman_active": true, "kinetic_energy": "O 54%, S 29%, H 16%", "motion": "stretches S–O antisymmetrically"}, {"frequency_cm-1": 879, "symmetry": "Ag", "relative_intensity": null, "raman_active": true, "kinetic_energy": "H 66%, O 23%", "motion": "turns H₂O groups"}, {"frequency_cm-1": 886, "symmetry": "Au", "relative_intensity": 11, "raman_active": false, "kinetic_energy": "H 74%, O 18%", "motion": "turns H₂O groups"}, {"frequency_cm-1": 897, "symmetry": "Au", "relative_intensity": 37, "raman_active": false, "kinetic_energy": "O 49%, S 30%, H 20%", "motion": "stretches S–O antisymmetrically"}, {"frequency_cm-1": 899, "symmetry": "Ag", "relative_intensity": null, "raman_active": true, "kinetic_energy": "O 64%, C 15%, S 15%"}, {"frequency_cm-1": 904, "symmetry": "Ag", "relative_intensity": null, "raman_active": true, "kinetic_energy": "O 51%, H 23%, S 18%"}, {"frequency_cm-1": 910, "symmetry": "Ag", "relative_intensity": null, "raman_active": true, "kinetic_energy": "O 72%, C 24%", "motion": "stretches C–C"}, {"frequency_cm-1": 943, "symmetry": "Au", "relative_intensity": 8, "raman_active": false, "kinetic_energy": "O 71%, S 28%", "motion": "stretches S–O"}, {"frequency_cm-1": 947, "symmetry": "Ag", "relative_intensity": null, "raman_active": true, "kinetic_energy": "O 72%, S 27%", "motion": "stretches S–O"}, {"frequency_cm-1": 1002, "symmetry": "Au", "relative_intensity": 9, "raman_active": false, "kinetic_energy": "H 92%", "motion": "turns H₂O groups"}, {"frequency_cm-1": 1010, "symmetry": "Ag", "relative_intensity": null, "raman_active": true, "kinetic_energy": "H 87%", "motion": "turns H₂O groups"}, {"frequency_cm-1": 1334, "symmetry": "Au", "relative_intensity": 9, "raman_active": false, "kinetic_energy": "O 56%, C 44%", "motion": "stretches C–O symmetrically"}, {"frequency_cm-1": 1337, "symmetry": "Au", "relative_intensity": 5, "raman_active": false, "kinetic_energy": "O 55%, C 44%", "motion": "stretches C–O symmetrically"}, {"frequency_cm-1": 1450, "symmetry": "Ag", "relative_intensity": null, "raman_active": true, "kinetic_energy": "C 66%, O 34%", "motion": "stretches C–O symmetrically"}, {"frequency_cm-1": 1456, "symmetry": "Ag", "relative_intensity": null, "raman_active": true, "kinetic_energy": "C 65%, O 34%", "motion": "stretches C–O symmetrically"}, {"frequency_cm-1": 1529, "symmetry": "Au", "relative_intensity": 11, "raman_active": false, "kinetic_energy": "H 91%", "motion": "bends H₂O groups"}, {"frequency_cm-1": 1535, "symmetry": "Ag", "relative_intensity": null, "raman_active": true, "kinetic_energy": "H 91%", "motion": "bends H₂O groups"}, {"frequency_cm-1": 1572, "symmetry": "Au", "relative_intensity": 9, "raman_active": false, "kinetic_energy": "H 87%", "motion": "bends H₂O groups"}, {"frequency_cm-1": 1587, "symmetry": "Ag", "relative_intensity": null, "raman_active": true, "kinetic_energy": "H 78%", "motion": "bends H₂O groups"}, {"frequency_cm-1": 1607, "symmetry": "Ag", "relative_intensity": null, "raman_active": true, "kinetic_energy": "H 42%, C 41%, O 17%"}, {"frequency_cm-1": 1619, "symmetry": "Au", "relative_intensity": 22, "raman_active": false, "kinetic_energy": "H 74%", "motion": "bends H₂O groups"}, {"frequency_cm-1": 1621, "symmetry": "Ag", "relative_intensity": null, "raman_active": true, "kinetic_energy": "C 50%, H 32%, O 18%", "motion": "stretches C–O antisymmetrically"}, {"frequency_cm-1": 1630, "symmetry": "Au", "relative_intensity": 83, "raman_active": false, "kinetic_energy": "C 54%, O 24%, H 21%", "motion": "stretches C–O antisymmetrically"}, {"frequency_cm-1": 1635, "symmetry": "Ag", "relative_intensity": null, "raman_active": true, "kinetic_energy": "C 44%, H 38%, O 17%", "motion": "stretches C–O antisymmetrically"}, {"frequency_cm-1": 1664, "symmetry": "Au", "relative_intensity": 29, "raman_active": false, "kinetic_energy": "C 63%, O 29%", "motion": "stretches C–O antisymmetrically"}, {"frequency_cm-1": 3067, "symmetry": "Au", "relative_intensity": 100, "raman_active": false, "kinetic_energy": "H 94%", "motion": "stretches O–H"}, {"frequency_cm-1": 3082, "symmetry": "Ag", "relative_intensity": null, "raman_active": true, "kinetic_energy": "H 94%", "motion": "stretches O–H"}, {"frequency_cm-1": 3208, "symmetry": "Ag", "relative_intensity": null, "raman_active": true, "kinetic_energy": "H 94%", "motion": "stretches O–H"}, {"frequency_cm-1": 3210, "symmetry": "Au", "relative_intensity": 89, "raman_active": false, "kinetic_energy": "H 94%", "motion": "stretches O–H"}, {"frequency_cm-1": 3280, "symmetry": "Au", "relative_intensity": 13, "raman_active": false, "kinetic_energy": "H 95%", "motion": "stretches O–H"}, {"frequency_cm-1": 3282, "symmetry": "Ag", "relative_intensity": null, "raman_active": true, "kinetic_energy": "H 95%", "motion": "stretches O–H"}, {"frequency_cm-1": 3354, "symmetry": "Au", "relative_intensity": 33, "raman_active": false, "kinetic_energy": "H 95%", "motion": "stretches O–H"}, {"frequency_cm-1": 3365, "symmetry": "Ag", "relative_intensity": null, "raman_active": true, "kinetic_energy": "H 95%", "motion": "stretches O–H"}, {"frequency_cm-1": 3460, "symmetry": "Au", "relative_intensity": 63, "raman_active": false, "kinetic_energy": "H 93%", "motion": "stretches O–H"}, {"frequency_cm-1": 3462, "symmetry": "Ag", "relative_intensity": null, "raman_active": true, "kinetic_energy": "H 93%", "motion": "stretches O–H"}, {"frequency_cm-1": 3532, "symmetry": "Au", "relative_intensity": 38, "raman_active": false, "kinetic_energy": "H 94%", "motion": "stretches O–H"}, {"frequency_cm-1": 3534, "symmetry": "Ag", "relative_intensity": null, "raman_active": true, "kinetic_energy": "H 94%", "motion": "stretches O–H"}]}, "structure": {"cell": {"a": 6.279, "b": 8.388, "c": 9.484, "alpha": 89.16, "beta": 72.04, "gamma": 69.47}, "sites": [["Na", "2i", 0.2387, 0.4653, 0.0651], ["Eu", "2i", 0.3748, 0.1283, 0.3378], ["H", "2i", 0.0425, 0.2078, 0.9594], ["H", "2i", 0.1152, 0.7162, 0.8754], ["H", "2i", 0.0734, 0.0287, 0.7517], ["H", "2i", 0.1568, 0.1806, 0.7154], ["H", "2i", 0.4254, 0.6925, 0.1959], ["H", "2i", 0.4946, 0.4926, 0.7515], ["C", "2i", 0.0047, 0.4702, 0.5766], ["C", "2i", 0.4709, 0.9197, 0.0232], ["S", "2i", 0.2617, 0.7678, 0.55], ["O", "2i", 0.0028, 0.6977, 0.9648], ["O", "2i", 0.0054, 0.8847, 0.6348], ["O", "2i", 0.11, 0.42, 0.3129], ["O", "2i", 0.1284, 0.3157, 0.577], ["O", "2i", 0.1712, 0.0848, 0.778], ["O", "2i", 0.3746, 0.7029, 0.6727], ["O", "2i", 0.3888, 0.8929, 0.4837], ["O", "2i", 0.4055, 0.9065, 0.1604], ["O", "2i", 0.4711, 0.5711, 0.1667], ["O", "2i", 0.4935, 0.8152, 0.9215]], "relaxed_in": "r²SCAN+rVV10", "starting_structure": "a measured one from the Crystallography Open Database"}, "ground_state": {"method": "r²SCAN+rVV10", "program": "dft", "energy_above_hull_meV_per_atom": 64, "magnetic_order": "ferromagnetic", "kind_of_order_is_decided_in_this_method": false}, "notes_on_the_results": {"notes": ["In r²SCAN+rVV10 the gap is under 0.3 eV, so the crystal was relaxed again in PBEsol+U, with a U of 8.8 eV on Eu. These results are for that crystal, and the structure that is given is the one from which it began. The new cell is 0.5% larger, and its gap on the k-mesh is 2.00 eV.", "The second strongest line, at 3210 cm⁻¹, is 89% as strong as the strongest, so a small error could make them change places.", "The Born charges, as means over directions and each element's atoms, are 1.11 for Na, 4.03 for Eu, 0.59 for H, 1.58 for C, 2.39 for S and −1.42 for O. A line's dipole needn't follow from the mean Born charges, since their principal values run from 0.20 to 1.54 for H, from 0.48 to 3.38 for C, from 1.33 to 3.26 for S and from −3.18 to −0.55 for O.", "The remaining notes are on the crystal's structure and ground state.", "Its Eu has a moment of about 6 μB, which marks it as trivalent, or nearly so. The real trivalent ion has no moment in its ground state, since its orbital moment, which is left out here, cancels its spin. r²SCAN+rVV10 also puts its one empty majority-spin 4f level at or just above the Fermi level, which closes any real gap or makes it far too narrow.", "The magnetic order is undecided, since the lowest states are too close to rank with confidence."]}, "run_times": {"this_property": ["PBEsol+U single point, 3 runs (42 atoms, spin-polarised): from 9 s (24 k-points) to 52 s (96 k-points) on 16 vCPUs, summing to 91 s.", "PBEsol+U search for the lowest filling of the orbitals (42 atoms, 8 k-points, spin-polarised, light settings): 2.8 min on 4 vCPUs (Intel Xeon).", "PBEsol+U relaxation (42 atoms, 24 k-points, spin-polarised, 8 steps): 58 s on 16 vCPUs (Intel Xeon).", "PBEsol+U single point with band energies, 2 runs (42 atoms, 96 k-points, spin-polarised): 98 s (bands at 118 k-points) and 2.2 min (bands at 53 k-points) on 16 vCPUs (Intel Xeon).", "PBEsol+U DFPT Γ-point phonons, permittivity and Born charges with their ground state (42 atoms, 48 k-points, 192-point k-mesh for the field's response in a reduced basis, spin-polarised): 66 min on 32 vCPUs (AMD EPYC).", "Together these used 37 vCPU-hours."]}}